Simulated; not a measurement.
{"formula": "SrCrSn(PO4)3", "space_group": "R-3", "property": "effective masses", "method": {"name": "r²SCAN+U without spin–orbit coupling or phonons, as the bare bands' conductivity masses, averaged over each edge's carriers at 300 K", "program": "The DFT code and BoltzTraP2 26.3.1"}, "notes": ["A carrier's mass is the harmonic mean over directions.", "The distance to the next band is the least at one k-point, among the states within 0.1 eV of the edge.", "The moments are held in their order, which a real crystal may have lost at 300 K. Another order, even of nearly the same energy, can halve or double a heavy mass.", "Values are capped at 50 mₑ. A heavier mass is only rough, and the interpolation's noise can make it far too light.", "These masses can depend strongly on the U, and with the same U two codes differed by a quarter in one of our tests. Real carriers in such a crystal may hop as small polarons, which are left out.", "Coordinates of k are in the reciprocal axes of the conventional cell.", "The remaining notes are on the crystal's structure and ground state.", "In our tests on oxides, the gap in r²SCAN with a U missed measured ones by 0.5 eV on average, and was about as often too wide as too narrow.", "r²SCAN+U can choose the wrong magnetic order, or give one to a crystal that really has none."], "caution": "Some of these results are doubtful; see the notes after them.", "values": {"electron_mass_mₑ": 2.4, "electron_masses_by_direction_mₑ": {"in the ab plane": 2.8, "along c": 2.0}, "electron_density_of_states_mass_mₑ": 4.3, "effective_density_of_conduction_states_at_300_K_per_cm3": 2.3e+20, "conduction_bottom_at": "zone-boundary point k = (0, 0.5, 1)", "distance_to_the_next_conduction_band_of_its_spin_eV": 0.13, "hole_mass_mₑ": "over 50", "hole_masses_by_direction_mₑ": {"in the ab plane": 39, "along c": "over 50"}, "hole_density_of_states_mass_mₑ": 29, "effective_density_of_valence_states_at_300_K_per_cm3": 3.9e+21, "valence_top_at": "Γ", "distance_to_the_next_valence_band_of_its_spin_eV": 0.0}, "structure": {"cell": {"a": 8.344, "c": 22.941}, "sites": [["Sr", "3a", 0, 0, 0], ["Sr", "3b", 0, 0, 0.5], ["Cr", "6c", 0, 0, 0.1511], ["Sn", "6c", 0, 0, 0.352], ["P", "18f", 0.004, 0.2916, 0.7522], ["O", "18f", 0.0174, 0.2145, 0.6924], ["O", "18f", 0.0273, 0.8308, 0.5881], ["O", "18f", 0.0703, 0.8489, 0.1986], ["O", "18f", 0.0706, 0.8629, 0.9049]], "relaxed_in": "r²SCAN+U (U = 1 eV on Cr)", "starting_structure": "a calculated one from the Open Quantum Materials Database"}, "ground_state": {"method": "r²SCAN+U", "program": "dft", "energy_above_hull_meV_per_atom": 3, "magnetic_order": "antiferromagnetic"}, "notes_on_the_results": {"notes": ["Holes, whose edge lies at Γ: 39.0 mₑ in the ab plane and 150 along c, with a harmonic mean of 52. Their density-of-states mass, with all bands and valleys, is 28.7 mₑ. Two bands of one spin meet at the edge."], "on_the_method": {"known_error": "We have no test on magnets or on bands as narrow as its holes', whose masses depend strongly on the functional and the U, and whose real carriers often hop as small polarons."}}, "run_times": {"this_property": ["r²SCAN+U single point with band energies, 6 runs (36 atoms, 98 k-points, spin-polarised): from 36 s (bands at 1 k-point) to 5.4 min (bands at 320 k-points) on 16 vCPUs (AMD EPYC), summing to 19 min.", "BoltzTraP2, band interpolation and Boltzmann transport (36 atoms, 10 bands, 239 irreducible k-points): 4 s on 4 vCPUs (Intel Xeon).", "Together these used 5.0 vCPU-hours."]}}